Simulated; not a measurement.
{"material": "ZnS with Mg on 8.33% of the cation sites, stress-free", "wanted": "its permittivity, stiffness and piezoelectric constants", "series": ["Wurtzites with 4 Mg on cation sites, in a cell of 48 formula units, stress-free: the host changes", "ZnS with n Mg on cation sites, in a cell of 48 formula units, stress-free: the number n changes", "ZnS with 4 X on cation sites, in a cell of 48 formula units, stress-free: the element X changes"], "method": "Plane-wave PAW DFT in our DFT code, at 0 K, in a neutral periodic cell of 48 formula units, Zn44Mg4S48, with a smooth cutoff centred at 570 eV (510 in HSE06). Structures were searched with the learned potential PET-MAD, and relaxed on the forces of r²SCAN+rVV10. The cations are in one fixed quasi-random arrangement. The cell's a and c are relaxed, and it keeps its hexagonal shape. Values in r²SCAN, PBEsol, LDA and HSE06 are each relaxed again in that functional, on its own lattice. Gaps are between the last filled and the first empty level on four k-points that include Γ, after a search for lower electronic states. Optical permittivities and Born charges are by perturbation theory, on k-points that our DFT code refines. The ions' harmonic response, the stiffness and the Berry phases are by finite differences on a shifted 2×2×2 k-mesh, and in HSE06 on those four points.", "definitions": "Permittivities are relative and at fixed strain, stiffnesses are at fixed field, and piezoelectric constants are the proper ones. All are those of one domain, with no part from moving walls, hopping defects or a change of phase. Axis 3 is c, from a cation to the anion that it bonds along c, and the tensors are averaged about it. d33f = e33/C33 and e31f = e31 − e33·C13/C33 are a clamped film's, kt² = e33²/(e33² + ε₀·ε33·C33), and the sound speed is the longitudinal one at open circuit. The effective polar frequency is that at which one vibration with all the Born charges' strength would give the ions' part of the permittivity. The shifts are means along axis 3, for a field or a strain along it, and linearity is tested only there. Coordinations are Hoppe's effective ones.", "known_errors": ["Mean errors of r²SCAN+rVV10 against measurements at room temperature, with marks that were set beforehand: undoped wurtzites' stiffness, 5% on 15 values (mark 10%); undoped wurtzites' piezoelectric constants, 17% on 6 values (mark 20%); undoped wurtzites' static permittivity, 8% on 5 values (mark 15%); d33 in wurtzite alloys other than AlScN, 57% on 4 values (mark 30%), which misses; their gain in d33, 37% on 6 changes with doping (mark 50%); wurtzites' optical permittivity, 12% on 11 values (mark 10%) and 37% on 5 changes with doping (mark 50%), which misses.", "Most alloys' measured values are films' or resonators', and laboratories differ by up to about half, so that error may not all be the method's. Strained films, GaN's piezoelectric constants and hosts other than AlN, GaN and ZnO weren't checked against measurements.", "Against denser k-meshes, in three alloys, the semilocal permittivities, stiffnesses and e33 moved by 0.2% at most, and the shears' e by under 2%.", "In 8 polar cells VASP, along our DFT code's patterns of shifts, differed on average by 12.6% in the ions' part of ε33, 1.2% in e33 and 0.3% in C33.", "In 12 nitride alloys, the standard deviation between two or three quasi-random arrangements was 0 to 8% in e33, 1 to 12% in d33f and 0 to 5% in ε33."], "phases": {"wurtzite": {"static_permittivity_33": {"r²SCAN+rVV10": 8.48, "r²SCAN": 8.59, "PBEsol": 9.04, "LDA": 8.84, "HSE06": 8.47}, "static_permittivity_11": {"r²SCAN+rVV10": 8.0, "r²SCAN": 8.08, "PBEsol": 8.5, "LDA": 8.34, "HSE06": 7.95}, "optical_permittivity_33": {"r²SCAN+rVV10": 5.35, "r²SCAN": 5.3, "PBEsol": 5.93, "LDA": 6.03, "HSE06": 5.04}, "optical_permittivity_11": {"r²SCAN+rVV10": 5.24, "r²SCAN": 5.19, "PBEsol": 5.81, "LDA": 5.9, "HSE06": 4.95}, "e33_C_per_m2": {"r²SCAN+rVV10": 0.25, "r²SCAN": 0.21, "PBEsol": 0.22, "LDA": 0.24, "HSE06": 0.2}, "e31_C_per_m2": {"r²SCAN+rVV10": -0.18, "r²SCAN": -0.16, "PBEsol": -0.17, "LDA": -0.18, "HSE06": -0.14}, "e15_C_per_m2": {"r²SCAN+rVV10": -0.14, "r²SCAN": -0.12, "PBEsol": -0.11, "LDA": -0.12, "HSE06": -0.11}, "d33_pm_per_V": {"r²SCAN+rVV10": 2.8, "r²SCAN": 2.3, "PBEsol": 2.6, "LDA": 2.7, "HSE06": 2.3}, "d31_pm_per_V": {"r²SCAN+rVV10": -1.7, "r²SCAN": -1.5, "PBEsol": -1.6, "LDA": -1.6, "HSE06": -1.4}, "d15_pm_per_V": {"r²SCAN+rVV10": -5.1, "r²SCAN": -4.2, "PBEsol": -4.2, "LDA": -4.3, "HSE06": -3.9}, "d33f_pm_per_V": {"r²SCAN+rVV10": 1.71, "r²SCAN": 1.44, "PBEsol": 1.55, "LDA": 1.57, "HSE06": 1.45}, "e31f_C_per_m2": {"r²SCAN+rVV10": -0.26, "r²SCAN": -0.22, "PBEsol": -0.24, "LDA": -0.26, "HSE06": -0.21}, "thickness_coupling_kt2_percent": {"r²SCAN+rVV10": 0.6, "r²SCAN": 0.4, "PBEsol": 0.4, "LDA": 0.5, "HSE06": 0.4}, "C33_GPa": {"r²SCAN+rVV10": 148, "r²SCAN": 145, "PBEsol": 142, "LDA": 155, "HSE06": 137}, "C11_GPa": {"r²SCAN+rVV10": 125, "r²SCAN": 123, "PBEsol": 121, "LDA": 131, "HSE06": 119}, "C12_GPa": {"r²SCAN+rVV10": 61, "r²SCAN": 58, "PBEsol": 59, "LDA": 64, "HSE06": 55}, "C13_GPa": {"r²SCAN+rVV10": 48, "r²SCAN": 45, "PBEsol": 46, "LDA": 51, "HSE06": 43}, "C44_GPa": {"r²SCAN+rVV10": 28, "r²SCAN": 28, "PBEsol": 27, "LDA": 29, "HSE06": 28}, "sound_speed_along_c_km_per_s": {"r²SCAN+rVV10": 6.11, "r²SCAN": 6.08, "PBEsol": 5.96, "LDA": 6.13, "HSE06": 5.96}, "gap_eV": {"r²SCAN+rVV10": 2.86, "r²SCAN": 2.87, "PBEsol": 2.23, "LDA": 2.26, "HSE06": 3.44}, "lattice_constants_A": {"r²SCAN+rVV10": [3.809, 6.246], "r²SCAN": [3.824, 6.267], "PBEsol": [3.801, 6.231], "LDA": [3.758, 6.166], "HSE06": [3.85, 6.296]}, "what_explains_them_in_r²SCAN+rVV10": {"c_over_a": 1.64, "mean_u": 0.3744, "least_and_most_buckling_of_a_column_A": [0.74, 0.8], "volume_per_cation_site_A3": 39.24, "density_g_per_cm3": 3.979, "by_element": {"Zn": {"coordination": 4.0, "bond_A": 2.329, "bader_charge_e": 0.97, "born_charge_11_33_e": [1.92, 2.01], "shift_against_S_pm_per_MV_per_cm": 0.34, "shift_against_S_pm_per_percent_of_strain": 1.07}, "Mg": {"coordination": 4.0, "bond_A": 2.415, "bader_charge_e": 1.67, "born_charge_11_33_e": [1.94, 2.03], "shift_against_S_pm_per_MV_per_cm": 0.33, "shift_against_S_pm_per_percent_of_strain": 1.96}, "S": {"coordination": 4.0, "bond_A": 2.335, "bader_charge_e": -1.03, "born_charge_11_33_e": [-1.92, -2.02]}}, "effective_polar_frequency_11_33_per_cm": [286, 282], "ions'_part_of_the_permittivity_33": {"linear": 3.13, "between fields of ±1 MV/cm": 3.13}, "with_the_ions_clamped": {"e33_C_per_m2": -0.69, "C33_GPa": 181}, "ions'_part_of_e33_C_per_m2": {"linear": 0.95, "between strains of ±0.5%": 0.95}}}}, "changes": {"from": "ZnS, stress-free", "the wurtzite phase's static permittivity along c": {"r²SCAN+rVV10": -0.15, "r²SCAN": -0.17, "PBEsol": -0.16, "LDA": -0.15, "HSE06": -0.14, "methods_agree_on_the_sign": "yes"}, "the wurtzite phase's e33, in C/m²": {"r²SCAN+rVV10": 0.04, "r²SCAN": 0.05, "PBEsol": 0.05, "LDA": 0.05, "HSE06": 0.04, "methods_agree_on_the_sign": "yes"}, "the wurtzite phase's d33 with its plane clamped, in pm/V": {"r²SCAN+rVV10": 0.36, "r²SCAN": 0.38, "PBEsol": 0.42, "LDA": 0.4, "HSE06": 0.37, "methods_agree_on_the_sign": "yes"}, "the wurtzite phase's thickness coupling kt², in %": {"r²SCAN+rVV10": 0.2, "r²SCAN": 0.2, "PBEsol": 0.2, "LDA": 0.2, "HSE06": 0.2, "methods_agree_on_the_sign": "yes"}, "the wurtzite phase's C33, in GPa": {"r²SCAN+rVV10": -7, "r²SCAN": -7, "PBEsol": -8, "LDA": -9, "HSE06": -6, "methods_agree_on_the_sign": "yes"}}, "r²SCAN+rVV10_structure_of_the_wurtzite_phase": {"cell_A": [[11.427, 0.0, 0.0], [0.0, 13.195, 0.0], [0.0, 0.0, 12.492]], "fractional_positions": {"Zn": "0.9996 0.0006 0.9998; 0.1660 0.2499 0.9996; 0.0007 0.1670 0.2505; 0.1646 0.4165 0.2482; 0.9978 0.9999 0.5002; 0.1642 0.2504 0.5006; 0.0000 0.1671 0.7497; 0.1646 0.4167 0.7519; 0.9994 0.5000 0.9999; 0.1658 0.7498 0.9998; 0.0009 0.6666 0.2504; 0.1649 0.9160 0.2482; 0.9977 0.4995 0.5004; 0.1640 0.7504 0.5000; 0.0003 0.6662 0.7498; 0.1647 0.9165 0.7521; 0.3329 0.0001 0.0005; 0.5003 0.2487 0.0015; 0.3318 0.1677 0.2488; 0.5007 0.4140 0.2490; 0.5023 0.2484 0.4984; 0.3322 0.1652 0.7515; 0.3324 0.5005 0.0027; 0.4992 0.7507 0.9980; 0.3319 0.6687 0.2490; 0.5001 0.9180 0.2483; 0.5017 0.7512 0.5023; 0.3314 0.6690 0.7514; 0.5007 0.9168 0.7517; 0.6674 0.0003 0.0000; 0.8336 0.2496 0.9998; 0.6676 0.1659 0.2500; 0.8347 0.4143 0.2498; 0.6694 0.9995 0.5002; 0.8336 0.2495 0.5003; 0.6678 0.1644 0.7499; 0.8352 0.4162 0.7503; 0.6678 0.4992 0.9999; 0.8348 0.7508 0.9983; 0.8350 0.9185 0.2498; 0.6705 0.4996 0.5006; 0.8343 0.7503 0.5017; 0.6683 0.6684 0.7505; 0.8345 0.9174 0.7502", "Mg": "0.3330 0.0001 0.4986; 0.5002 0.4157 0.7503; 0.3323 0.5010 0.4966; 0.6671 0.6672 0.2489", "S": "0.0004 0.0016 0.1863; 0.1658 0.2504 0.1860; 0.9994 0.1658 0.4373; 0.1595 0.4144 0.4343; 0.0001 0.0008 0.6871; 0.1668 0.2503 0.6877; 0.9999 0.1668 0.9364; 0.1663 0.4168 0.9386; 0.9989 0.5005 0.1865; 0.1656 0.7498 0.1861; 0.9990 0.6656 0.4373; 0.1598 0.9148 0.4344; 0.9999 0.4999 0.6871; 0.1653 0.7511 0.6870; 0.0002 0.6661 0.9363; 0.1660 0.9166 0.9385; 0.3321 0.0006 0.1878; 0.5002 0.2477 0.1877; 0.3323 0.1729 0.4348; 0.5069 0.4144 0.4360; 0.3323 0.9985 0.6926; 0.5000 0.2431 0.6849; 0.3331 0.1668 0.9382; 0.4993 0.4162 0.9438; 0.3333 0.5002 0.1900; 0.4948 0.7531 0.1838; 0.3334 0.6744 0.4352; 0.5065 0.9151 0.4348; 0.3275 0.5032 0.6899; 0.4998 0.7502 0.6891; 0.3325 0.6667 0.9379; 0.5003 0.9177 0.9380; 0.6676 0.0000 0.1865; 0.8341 0.2486 0.1867; 0.6685 0.1652 0.4367; 0.8339 0.4151 0.4365; 0.6675 0.9985 0.6870; 0.8331 0.2497 0.6871; 0.6669 0.1666 0.9369; 0.8339 0.4160 0.9368; 0.6678 0.4943 0.1858; 0.8395 0.7536 0.1846; 0.6676 0.6665 0.4428; 0.8338 0.9158 0.4366; 0.6726 0.5027 0.6867; 0.8348 0.7512 0.6883; 0.6671 0.6667 0.9379; 0.8336 0.9174 0.9366"}}, "run_times": ["one phase's search with PET-MAD, and its r²SCAN+rVV10 relaxations in our DFT code, 2 runs (96 atoms): 124 to 215 s each on 8 vCPUs (AMD EPYC, Intel Xeon).", "r²SCAN+rVV10 relaxations and responses to fields and strains, for 1 phase, in our DFT code (96 atoms): 148 s on one H100.", "the phases relaxed again in r²SCAN, in our DFT code, with steps from PET-MAD (96 atoms): 393 s on 8 vCPUs (Intel Xeon).", "r²SCAN relaxations and responses to fields and strains, for 1 phase, in our DFT code (96 atoms): 95 s on one H100.", "the phases relaxed again in PBEsol, in our DFT code, with steps from PET-MAD (96 atoms): 175 s on 8 vCPUs (Intel Xeon).", "PBEsol relaxations and responses to fields and strains, for 1 phase, in our DFT code (96 atoms): 86 s on one H100.", "the phases relaxed again in LDA, in our DFT code, with steps from PET-MAD (96 atoms): 85 s on 8 vCPUs (AMD EPYC).", "LDA relaxations and responses to fields and strains, for 1 phase, in our DFT code (96 atoms): 79 s on one H100.", "HSE06 relaxations and responses to fields and strains, for 1 phase, in our DFT code (96 atoms): 337 s on one H100."]}